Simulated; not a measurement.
{"formula": "Ti4GeC3", "space_group": "P6_3/mmc", "property": "relaxed structure and formation energy", "method": {"name": "r²SCAN", "program": "dft", "known_error": "On alloys and other crystals with few anions or none in our tests, it missed measured formation enthalpies by 0.05 eV per atom and volumes by 1.5% on average. Its competing phases and elements may have used one too. Put on one zero, their energies agreed within 0.13 meV per atom in nine of ten, but about one magnetic run in fifty ended in another state."}, "notes": ["A learned potential took the relaxation's first steps, and DFT finished it. No distortion of lower symmetry was looked for, except any that an order of spins or orbitals brings, so the crystal may be unstable against one.", "The hull is built from a list of measured and predicted phases of these elements, in the same method. Most of those were relaxed by a learned potential and then loosely by DFT, which in a few left the potential's cell as it was.", "In our tests the cohesive energies of 22 transition metals missed by 0.4 eV per atom on average, and a compound carries its elements' errors in proportion.", "The states at the Fermi level are averaged over about 0.1 eV.", "A label such as Ti1 counts that element's sites, in the structure's order.", "The formation energy is relative to ω-Ti (lower in r²SCAN than its usual form), diamond Ge and graphite.", "Our list of phases has no other structure of this formula, so none was compared."], "values": {"formation_energy_eV_per_atom": -0.961, "energy_above_hull_meV_per_atom": 0, "cohesive_energy_eV_per_atom": 6.64, "band_gap_eV": 0.0, "states_at_fermi_level_per_eV_per_atom": 0.3, "unenhanced_sommerfeld_coefficient_mJ_per_K2_per_mol_of_atoms": 0.72, "density_g_per_cm3": 5.31, "volume_Å3_per_atom": 11.74, "magnetic_order": "none", "dimensions_of_bonding": 3, "is_polar": false, "nearest_neighbours_Å": {"Ti–C": 2.08, "Ti–Ge": 2.74}, "neighbours": {"Ti1": "3 C at 2.08 Å, 3 Ge at 2.74 Å and 9 Ti (3 at 2.99 and 6 at 3.09 Å)", "Ti2": "6 C (3 at 2.15 and 3 at 2.23 Å) and 12 Ti (6 at 2.99 and 6 at 3.09 Å) [TiC₆ octahedron]", "Ge": "6 Ti at 2.74 Å and 6 Ge at 3.09 Å [anticuboctahedron]", "C1": "6 Ti at 2.15 Å", "C2": "6 Ti (3 at 2.08 and 3 at 2.23 Å)"}, "lowest_mixture_of_other_formulas": [{"formula": "Ti3GeC2", "space_group": "P6_3/mmc", "share_of_atoms": 0.75, "formation_energy_eV_per_atom": -0.951, "structure_is_from": "the Materials Project"}, {"formula": "TiC", "space_group": "Fm-3m", "share_of_atoms": 0.25, "formation_energy_eV_per_atom": -0.98, "structure_is_from": "the Materials Project"}], "energy_above_that_mixture_meV_per_atom": -3}, "structure": {"cell": {"a": 3.088, "c": 22.748}, "sites": [["Ti", "4e", 0, 0, 0.1583], ["Ti", "4f", "1/3", "2/3", 0.0527], ["Ge", "2c", "1/3", "2/3", 0.25], ["C", "2a", 0, 0, 0], ["C", "4f", "1/3", "2/3", 0.6114]], "relaxed_in": "r²SCAN", "before_relaxation": {"source": "a calculated one from the Materials Cloud three-dimensional crystals database, as copied in the data set Massive Atomic Diversity", "space_group": "P6_3/mmc", "cell": {"a": 3.063, "c": 22.603}, "sites": [["Ti", "4e", 0, 0, 0.1582], ["Ti", "4f", "1/3", "2/3", 0.0527], ["Ge", "2c", "1/3", "2/3", 0.25], ["C", "2a", 0, 0, 0], ["C", "4f", "1/3", "2/3", 0.6108]]}}, "notes_on_the_results": {"notes": ["Through its 3 C, Ti1 shares edges with 3 Ti, and corners with 9 Ti (Ti–C–Ti 96 to 174°). Through its 6 C, Ti2 shares edges with 12 Ti, and corners with 6 Ti (Ti–C–Ti 174 to 180°). That count leaves out Ge.", "The relaxed crystal is itself among the listed phases, one from OQMD.", "No lower state came from starting with parallel spins."]}, "run_times": {"relaxation_and_ground_state": ["r²SCAN single point, 5 runs (16 atoms): from 11 s (64 k-points, spin-polarised) to 22 s (288 k-points, spin-polarised, light settings) on 4 vCPUs (AMD EPYC), summing to 73 s.", "r²SCAN relaxation (16 atoms, 288 k-points, 6 steps): 10 s on 16 vCPUs (AMD EPYC).", "r²SCAN single point with band energies (16 atoms, 338 k-points, bands at 116 k-points): 12 s on 16 vCPUs (AMD EPYC).", "Together these used 11 vCPU-minutes."]}}